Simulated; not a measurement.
{"formula": "ZnSb", "space_group": "P2_1/c", "property": "electric field gradients and quadrupole couplings", "method": {"name": "r²SCAN+rVV10", "program": "dft", "known_error": "In our tests on 74 crystals, 83 quadrupole couplings of various elements lay typically 10% from the measured ones, and within 25% four times in five, though small ones can be far off."}, "notes": ["The gradients are for atoms at rest. Vzz is the tensor's principal value of largest size. A coupling is the size of eQVzz/h, for the isotope's tabulated quadrupole moment Q (Stone, IAEA, INDC(NDS)-0833, 2021).", "Spin–orbit coupling is left out, which can move the gradients at and beside Sb. In our tests it moved some heavy elements' by next to nothing, and Bi's in Bi₂Se₃ by over half."], "caution": "The crystal's structure or ground state is in some doubt; see the notes after the results.", "structure": {"cell": {"a": 4.534, "b": 6.418, "c": 8.224, "beta": 122.83}, "sites": [["Zn", "4e", 0.2023, 0.0937, 0.1668], ["Sb", "4e", 0.1195, 0.6529, 0.1496]], "relaxed_in": "r²SCAN+rVV10", "starting_structure": "a calculated one from the Open Quantum Materials Database"}, "values": {"sites": {"Zn": {"Vzz_1e21_V_per_m2": 5.54, "asymmetry": 0.57, "isotope": "67Zn", "quadrupole_coupling_size_MHz": 16.3, "highest_NQR_line_MHz": 4.64}, "Sb": {"Vzz_1e21_V_per_m2": 28.2, "asymmetry": 0.58, "Vzz_axis": "towards a neighbouring Sb", "isotope": "121Sb", "quadrupole_coupling_size_MHz": 371, "highest_NQR_line_MHz": 105}}}, "ground_state": {"method": "r²SCAN+rVV10", "program": "dft", "energy_above_hull_meV_per_atom": 6, "magnetic_order": "none"}, "notes_on_the_results": {"notes": ["By Löwdin's projections, Sb's p orbital along the axis of Vzz holds 1.06 electrons, and the two across it 1.49 each on average. These counts move charge from anions to cations, so they compare only between sites with like neighbours, and to about 0.03 electron. In our tests such counts followed large changes of a gradient, but not always those of about 10%.", "The remaining notes are on the crystal's structure and ground state.", "The crystal lies 6 meV per atom above another structure of this formula, a measured one (COD 9008882) in space group Pbca.", "In r²SCAN+rVV10, a gap as narrow as this crystal's is often half the real one, or less."]}, "run_times": {"this_property": ["r²SCAN+rVV10 single point with electric field gradients (8 atoms, 200 k-points): 22 s on 4 vCPUs (AMD EPYC).", "r²SCAN+rVV10 single point (8 atoms, 200 k-points): 25 s on 4 vCPUs (AMD EPYC).", "Together these used 3.1 vCPU-minutes."]}}